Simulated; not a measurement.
{"material": "amorphous SiO₂/largely crystalline HfO₂ with an oxide layer of Ba, at 10.9×10¹⁴ cations/cm²", "family": "thinner and thicker dipole layers between amorphous silica and largely crystalline hafnia", "design": {"dopant": "Ba", "codopant": null, "share": 50, "cations": 12}, "added_cations_1e14_per_cm2": {"Ba": 10.88}, "method": "Learned potentials made this structure. NEP89 quenched the two films, and PET-MAD relaxed them, and then, with every mass set to 25 u, melted the middle of the stack at 5000 K, held it at 3200 K for 4.5 ps, cooled it to 1400 K in 9 ps and then to 100 K, and relaxed it. r²SCAN at 500 eV (PAW, Γ point, dipole correction) then relaxed it for up to 12 steps, towards 0.12 eV/Å. Atoms tagged 0 stayed where the potentials put them, and those tagged 2 moved as one body. The undoped stacks' and crystalline oxides' values were calculated beforehand in the DFT code, with the same PAW files. A threshold shift is the vacuum step of a blank, which is the same stack with a layer of HfO₂, less this stack's. The blank's layer has as many cations as this one. What HSE06 adds to the blank is taken from a blank with eight. No cell was tested for whether bonds still join the silica to the hafnia.", "check_against_measurements": "At this dose the method failed its check. With La, Al and Y, mean shifts from the blank were 0.37 V off, where predicting no shift gives 0.29, though the three came out in the measured order. From the stack with no layer, which wasn't the check's zero, they were 0.20 V off. The measured values were interpolated or scaled from other doses, and the other elements and quantities are unchecked at this one. No measured shift was compared for Ba.", "limits": "There is no silicon channel, gate metal or fixed charge, and the layer was put at the interface by hand. The potentials have no explicit long-range electrostatics. PET-MAD's energies favour large dipoles more than r²SCAN's do, so it probably exaggerates differences between layers. The slab's free faces can set its gap. The melt's height is fixed by an assumed volume for each oxide, which the added thickness mostly repeats.", "note": "This is one small glass. Its step scatters from glass to glass by 0.6 to 1.2 V, depending on the layer, so only the mean of many is a prediction. A state's shares are as the DFT code divides it among the atoms, and another division would give other shares.", "zero_of_the_shifts": "The blank only adds HfO₂ to HfO₂, which should shift nothing, yet its vacuum step lies 0.41 ± 0.05 V from that of the stack with no layer, for an unknown cause. So the zero of these shifts is unsure by about that much, and those from the blank were mostly more negative than the measured ones.", "threshold_shift_of_all_cells_V": {"mean": -1.905, "standard_error": 0.092, "cells": 128, "mean_from_the_stack_with_no_layer": -1.495}, "r2SCAN": {"vacuum_step_hafnia_less_silica_eV": -0.351, "slab_gap_eV": 3.304, "highest_filled_state_shares": {"O": 0.93, "Si": 0.0, "Hf": 0.04, "Ba": 0.03}, "lowest_empty_state_shares": {"O": 0.5, "Si": 0.03, "Hf": 0.02, "Ba": 0.45}, "threshold_shift_V": -1.335, "largest_force_left_eV_per_angstrom": 0.064, "dopants": {"Ba": {"effective_coordination_number": 5.34, "oxygen_bond_angstrom": 2.665, "share_of_its_oxygens_on_Si": 0.5, "share_of_its_oxygens_on_Hf": 0.57}}, "Si_O_Si_bridges": 41, "oxygens_on_one_Si": 14, "O_O_bonds": 0}, "structure_from_the_learned_potentials": {"cell_angstrom": [10.5, 10.5, 31.0], "elements": "O O O O O Si O Si O O O O Si O Si O Si O Si O O O O Si O Si Si Si O Si O O O Si O Si Si O Si Si O O Si O O Si O Si O O O O O O O Si Si O O O O Si O O O O O O Si O O Si O Hf O O O O Hf Hf O O Hf O O Hf O O Hf O Hf O O O O O Hf O Hf O O O O O O O Hf O O O Hf Hf Hf O O Hf O Hf Hf O O O Hf Hf Hf O O O O O O Hf Hf Hf O O Hf O O O O O O Hf Ba Ba O Ba O O O Ba O Ba O Ba O O Ba Ba Ba Ba O Ba O O Ba O", "tags": "000101110101011001100000000101101110000000101101110011000101111110111101122221211211221121212222121122221221211221121212221111222112111211111212111111111111111111111111", "positions_angstrom": [[1.98, 3.914, 7.763], [7.871, 2.614, 7.881], [5.545, 5.747, 6.385], [3.026, 8.223, 8.509], [4.013, 0.08, 5.805], [2.184, 7.123, 13.779], [3.64, 4.721, 10.548], [2.189, 10.204, 13.103], [9.98, 6.447, 5.003], [5.002, 6.242, 12.232], [4.756, 4.007, 8.153], [7.668, 4.397, 12.599], [0.583, 4.335, 8.493], [0.796, 10.373, 12.211], [2.648, 9.722, 8.825], [0.914, 9.46, 8.742], [7.845, 2.907, 6.266], [0.65, 10.459, 17.36], [4.217, 0.77, 11.032], [8.814, 4.104, 5.745], [8.344, 1.584, 5.43], [6.611, 7.559, 8.062], [1.002, 4.284, 5.349], [5.262, 9.753, 6.421], [1.362, 9.98, 6.229], [8.335, 0.04, 5.953], [10.143, 5.045, 5.844], [7.432, 0.283, 10.731], [5.351, 8.254, 5.797], [8.128, 6.65, 17.18], [2.482, 8.589, 13.011], [2.798, 0.661, 8.056], [7.234, 9.661, 9.58], [9.884, 0.587, 12.687], [6.033, 3.763, 10.499], [9.176, 7.733, 5.642], [5.084, 4.227, 6.583], [10.095, 8.07, 6.938], [2.203, 3.553, 6.175], [0.196, 9.522, 7.294], [6.27, 3.27, 6.015], [4.989, 9.603, 8.008], [7.294, 4.616, 11.058], [9.394, 0.018, 7.208], [9.936, 2.168, 12.603], [4.604, 3.646, 9.746], [2.123, 1.965, 5.87], [3.83, 5.121, 12.139], [8.495, 10.421, 11.968], [8.54, 4.101, 10.124], [6.756, 10.362, 6.292], [8.835, 9.25, 5.024], [2.477, 5.998, 12.535], [3.323, 10.127, 10.283], [10.26, 2.956, 8.665], [2.582, 0.539, 6.457], [6.294, 7.138, 6.515], [3.472, 0.644, 12.522], [7.734, 7.048, 5.834], [5.387, 8.1, 10.386], [7.136, 6.2, 10.731], [6.144, 7.213, 11.557], [8.718, 8.214, 17.273], [3.109, 6.963, 15.073], [0.612, 6.855, 14.018], [10.331, 5.324, 7.446], [8.232, 1.543, 10.119], [0.772, 5.024, 9.91], [8.744, 2.768, 9.202], [8.929, 5.756, 18.29], [3.7, 4.014, 5.767], [6.001, 8.723, 9.01], [3.33, 0.144, 21.198], [1.779, 7.351, 24.469], [5.276, 0.668, 25.997], [0.028, 0.982, 24.17], [5.275, 3.476, 25.935], [2.829, 5.462, 21.194], [8.779, 2.101, 24.464], [4.974, 1.132, 20.451], [9.214, 2.271, 16.081], [1.776, 0.669, 25.992], [3.634, 3.818, 21.905], [8.524, 0.007, 18.827], [5.28, 8.729, 25.943], [5.28, 7.352, 24.473], [1.727, 8.0, 22.164], [3.974, 2.926, 20.143], [3.529, 10.017, 25.568], [0.185, 10.201, 20.349], [0.03, 10.019, 25.566], [5.413, 4.779, 21.938], [3.528, 0.983, 24.177], [8.779, 5.916, 25.994], [5.274, 5.915, 25.997], [7.032, 8.76, 23.992], [8.82, 0.972, 20.578], [0.028, 6.235, 24.175], [10.11, 9.114, 18.539], [7.25, 7.443, 20.204], [1.777, 5.915, 25.99], [3.528, 6.236, 24.174], [1.775, 3.476, 25.93], [7.028, 6.236, 24.181], [1.048, 7.773, 18.03], [3.522, 3.505, 23.979], [0.026, 4.765, 25.559], [5.22, 7.684, 22.355], [0.028, 8.756, 23.988], [8.832, 7.435, 22.33], [0.303, 1.194, 15.814], [3.524, 4.765, 25.561], [5.277, 2.101, 24.468], [0.186, 5.186, 20.558], [10.055, 2.495, 20.11], [7.03, 10.018, 25.573], [5.274, 2.214, 22.355], [1.777, 2.1, 24.461], [7.014, 8.54, 21.863], [1.782, 8.727, 25.938], [8.777, 3.477, 25.933], [0.023, 3.506, 23.976], [1.695, 6.494, 19.864], [8.72, 5.999, 20.451], [10.34, 8.802, 21.832], [10.156, 7.687, 20.135], [7.026, 3.51, 23.982], [7.028, 0.986, 24.183], [8.78, 8.728, 25.946], [8.804, 2.224, 22.34], [4.579, 0.562, 18.564], [7.026, 4.766, 25.566], [6.969, 3.56, 21.788], [3.586, 8.766, 21.67], [8.583, 9.952, 21.895], [8.783, 0.67, 25.994], [10.384, 3.591, 21.807], [1.74, 2.774, 22.192], [8.672, 4.762, 22.088], [3.33, 7.922, 19.869], [2.381, 5.438, 18.43], [3.537, 8.759, 23.987], [6.987, 1.917, 20.326], [8.78, 7.355, 24.474], [7.557, 2.288, 14.106], [10.432, 4.527, 12.236], [4.065, 3.976, 13.195], [3.789, 2.334, 15.071], [2.001, 0.203, 14.63], [8.467, 6.074, 15.697], [5.874, 0.588, 11.278], [1.71, 7.258, 10.23], [9.684, 0.172, 14.26], [0.699, 5.27, 16.593], [4.064, 2.161, 10.198], [1.868, 1.685, 19.305], [6.854, 7.923, 12.774], [5.857, 9.806, 20.876], [6.413, 9.228, 18.355], [2.91, 8.828, 17.068], [8.894, 8.151, 14.206], [5.846, 5.694, 14.866], [1.55, 2.658, 16.172], [5.028, 5.778, 19.535], [6.499, 6.72, 17.329], [7.288, 4.589, 20.014], [7.587, 3.13, 17.866], [6.03, 3.32, 15.768]]}, "structure_after_r2SCAN": {"cell_angstrom": [10.5, 10.5, 31.0], "elements": "O O O O O Si O Si O O O O Si O Si O Si O Si O O O O Si O Si Si Si O Si O O O Si O Si Si O Si Si O O Si O O Si O Si O O O O O O O Si Si O O O O Si O O O O O O Si O O Si O Hf O O O O Hf Hf O O Hf O O Hf O O Hf O Hf O O O O O Hf O Hf O O O O O O O Hf O O O Hf Hf Hf O O Hf O Hf Hf O O O Hf Hf Hf O O O O O O Hf Hf Hf O O Hf O O O O O O Hf Ba Ba O Ba O O O Ba O Ba O Ba O O Ba Ba Ba Ba O Ba O O Ba O", "tags": "000101110101011001100000000101101110000000101101110011000101111110111101122221211211221121212222121122221221211221121212221111222112111211111212111111111111111111111111", "positions_angstrom": [[1.98, 3.914, 7.763], [7.871, 2.614, 7.881], [5.545, 5.747, 6.385], [3.001, 8.23, 8.365], [4.013, 0.08, 5.805], [2.059, 7.081, 13.648], [3.539, 4.622, 10.48], [2.124, 10.145, 12.988], [9.98, 6.447, 5.003], [4.85, 6.194, 12.078], [4.756, 4.007, 8.153], [7.65, 4.448, 12.522], [0.583, 4.335, 8.493], [0.761, 10.335, 12.066], [2.636, 9.706, 8.785], [0.914, 9.46, 8.742], [7.845, 2.907, 6.266], [0.271, 10.564, 17.104], [4.195, 0.713, 10.992], [8.814, 4.104, 5.745], [8.344, 1.584, 5.43], [6.611, 7.559, 8.062], [1.002, 4.284, 5.349], [5.262, 9.753, 6.421], [1.362, 9.98, 6.229], [8.335, 0.04, 5.953], [10.143, 5.045, 5.844], [7.4, 0.276, 10.65], [5.351, 8.254, 5.797], [7.765, 6.698, 16.861], [2.416, 8.528, 12.862], [2.798, 0.661, 8.056], [7.23, 9.662, 9.5], [9.842, 0.544, 12.522], [5.995, 3.784, 10.486], [9.176, 7.733, 5.642], [5.084, 4.227, 6.583], [10.095, 8.07, 6.938], [2.203, 3.553, 6.175], [0.196, 9.522, 7.294], [6.27, 3.27, 6.015], [4.989, 9.603, 8.008], [7.253, 4.671, 10.995], [9.394, 0.018, 7.208], [9.896, 2.121, 12.423], [4.577, 3.602, 9.726], [2.123, 1.965, 5.87], [3.713, 5.027, 12.067], [8.486, 10.334, 11.809], [8.496, 4.168, 10.048], [6.756, 10.362, 6.292], [8.835, 9.25, 5.024], [2.368, 5.908, 12.458], [3.306, 10.069, 10.243], [10.26, 2.956, 8.665], [2.582, 0.539, 6.457], [6.294, 7.138, 6.515], [3.435, 0.58, 12.466], [7.734, 7.048, 5.834], [5.311, 8.122, 10.327], [7.064, 6.256, 10.702], [5.999, 7.212, 11.513], [8.293, 8.282, 16.891], [2.938, 6.925, 14.959], [0.471, 6.852, 13.805], [10.331, 5.324, 7.446], [8.156, 1.596, 10.111], [0.749, 5.041, 9.899], [8.734, 2.799, 9.201], [8.525, 5.823, 17.998], [3.7, 4.014, 5.767], [5.989, 8.723, 8.986], [2.789, 0.206, 20.71], [1.159, 7.404, 24.042], [4.657, 0.722, 25.569], [-0.591, 1.035, 23.743], [4.656, 3.529, 25.507], [2.26, 5.52, 20.818], [8.16, 2.154, 24.037], [4.43, 1.203, 19.957], [9.097, 2.446, 15.727], [1.157, 0.722, 25.564], [3.049, 3.858, 21.481], [8.026, 0.103, 18.384], [4.66, 8.782, 25.516], [4.66, 7.406, 24.046], [1.127, 8.053, 21.725], [3.422, 2.997, 19.693], [2.91, 10.07, 25.141], [-0.382, 10.297, 20.004], [-0.59, 10.072, 25.139], [4.819, 4.829, 21.521], [2.908, 1.036, 23.749], [8.159, 5.969, 25.567], [4.654, 5.968, 25.569], [6.413, 8.814, 23.564], [8.238, 1.024, 20.188], [-0.592, 6.288, 23.747], [9.64, 9.206, 18.184], [6.676, 7.522, 19.784], [1.157, 5.968, 25.562], [2.908, 6.289, 23.747], [1.155, 3.529, 25.502], [6.408, 6.29, 23.754], [0.538, 7.842, 17.682], [2.902, 3.558, 23.552], [-0.594, 4.818, 25.132], [4.615, 7.776, 21.918], [-0.592, 8.809, 23.561], [8.222, 7.496, 21.907], [0.123, 1.273, 15.54], [2.905, 4.818, 25.133], [4.657, 2.154, 24.04], [-0.388, 5.28, 20.244], [9.432, 2.586, 19.689], [6.41, 10.072, 25.145], [4.677, 2.253, 21.906], [1.157, 2.154, 24.033], [6.406, 8.617, 21.434], [1.162, 8.78, 25.511], [8.157, 3.53, 25.506], [-0.596, 3.56, 23.548], [1.117, 6.557, 19.515], [8.147, 6.088, 20.112], [9.735, 8.874, 21.442], [9.578, 7.78, 19.745], [6.407, 3.563, 23.554], [6.409, 1.039, 23.756], [8.16, 8.781, 25.519], [8.202, 2.273, 21.919], [4.09, 0.642, 18.039], [6.407, 4.819, 25.138], [6.374, 3.618, 21.371], [2.982, 8.836, 21.266], [7.986, 10.011, 21.495], [8.163, 0.723, 25.566], [9.777, 3.655, 21.412], [1.135, 2.816, 21.749], [8.068, 4.819, 21.723], [2.774, 7.966, 19.481], [1.833, 5.465, 18.119], [2.917, 8.812, 23.559], [6.428, 1.985, 19.888], [8.16, 7.408, 24.047], [7.39, 2.271, 13.84], [10.38, 4.512, 12.222], [3.982, 3.891, 13.12], [3.708, 2.181, 15.166], [1.871, 0.131, 14.504], [8.19, 6.078, 15.421], [5.851, 0.538, 11.23], [1.769, 7.239, 10.175], [9.566, 0.154, 14.08], [0.315, 5.204, 16.246], [4.08, 2.096, 10.14], [1.28, 1.785, 19.008], [6.602, 7.953, 12.763], [5.338, 9.898, 20.39], [5.959, 9.28, 17.911], [2.505, 8.886, 16.861], [8.749, 8.153, 14.029], [5.618, 5.645, 14.668], [1.39, 2.708, 15.89], [4.466, 5.823, 19.125], [6.138, 6.747, 16.974], [6.73, 4.674, 19.623], [7.42, 3.213, 17.597], [5.92, 3.254, 15.549]]}, "run_times": ["melt and quench of 2 cells with the learned potential PET-MAD, 64 runs (168 atoms): 2,013 to 5,289 s each on 4 vCPUs (AMD EPYC, Intel Xeon).", "r²SCAN relaxation, 127 runs (168 atoms): 137 to 1,746 s each on 16 vCPUs (AMD EPYC, Intel Xeon).", "HSE06 single point, 4 runs (168 atoms): 495 to 1,125 s each on 16 vCPUs (AMD EPYC, Intel Xeon).", "r²SCAN relaxation (168 atoms): 643 s on 16 vCPUs (AMD EPYC)."]}